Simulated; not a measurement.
{"formula": "KNiPO4", "space_group": "Pna2_1", "property": "band gap", "method": {"name": "HSE06, without phonons or spin–orbit coupling", "program": "dft", "known_error": "In our tests on 44 magnetic insulators of 3d metals, HSE06 missed the measured gap, mostly an edge of absorption, by 0.7 eV on average, and was usually too wide."}, "notes": ["Excitations within a partly filled d shell can absorb light far below this gap.", "Coordinates of k are in the reciprocal axes of the conventional cell.", "The remaining notes are on the crystal's structure and ground state.", "A real form can lie above another if it is made at high pressure or temperature. DFT can also misrank two forms, as r²SCAN puts rutile above anatase, and hcp Co above bcc.", "r²SCAN+U can choose the wrong magnetic order, or give one to a crystal that really has none."], "values": {"band_gap_eV": 4.72, "gap_type": "indirect", "valence_top_at": "zone-boundary point k = (0.5, 0.5, 0.5)", "conduction_bottom_at": "Γ", "least_direct_gap_eV": 4.75, "least_direct_gap_at": "zone-boundary point k = (0.5, 0.5, 0.5)", "sizes_of_the_largest_moments_within_atomic_spheres_μB": {"Ni": 1.7}}, "structure": {"cell": {"a": 8.653, "b": 9.251, "c": 4.906}, "sites": [["K", "4a", -0.0006, 0.1849, 0], ["Ni", "4a", 0.154, 0.5427, 0.023], ["P", "4a", 0.2095, 0.374, 0.4569], ["O", "4a", 0.0478, 0.4161, 0.3342], ["O", "4a", 0.1827, 0.9826, 0.8121], ["O", "4a", 0.2121, 0.3858, 0.7679], ["O", "4a", 0.2459, 0.2181, 0.3731]], "relaxed_in": "r²SCAN+U (U = 2.4 eV on Ni)", "starting_structure": "a measured one from the Crystallography Open Database"}, "ground_state": {"method": "r²SCAN+U", "program": "dft", "energy_above_hull_meV_per_atom": 28, "band_gap_eV": 3.53, "magnetic_order": "antiferromagnetic"}, "notes_on_the_results": {"notes": ["The remaining notes are on the crystal's structure and ground state.", "The crystal lies 28 meV per atom above another structure of this formula, one from OQMD in space group R-3."]}, "run_times": {"this_property": ["HSE06 single point with band energies (28 atoms, 16 k-points, bands at 5 k-points, spin-polarised): 2.3 min on 16 vCPUs (AMD EPYC)."]}}